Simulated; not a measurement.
{"formula": "TlPaSiO5", "space_group": "C2/c", "property": "relaxed structure and formation energy", "method": {"name": "r²SCAN", "program": "dft", "known_error": "On compounds of Pa to Cm in our tests, with or without rVV10, it missed over 50 measured formation enthalpies by 0.07 to 0.08 eV per atom and 147 volumes by 2.2% on average. Its competing phases and elements may have used any of our builds. Put on one zero, their energies agreed within 0.13 meV per atom in nine of ten, but about one magnetic run in fifty ended in another state."}, "notes": ["A learned potential took the relaxation's first steps, and DFT finished it. No distortion of lower symmetry was looked for, except any that an order of spins or orbitals brings, so the crystal may be unstable against one.", "The values with spin–orbit coupling rest on a further run, with no atom moved. All the others leave it out. With Pa to Cm we haven't tested the coupling's effect on the formation energy against measurement, and it can differ much between functionals and between programs.", "The hull is built from a list of measured and predicted phases of these elements, in the same method. Most of those were relaxed by a learned potential and then loosely by DFT, which in a few left the potential's cell as it was.", "In our tests the cohesive energies of Th to Cm missed by up to 1 eV per atom.", "Without spin–orbit coupling, which lowers free atoms of Tl, Pb, Bi and Po, the cohesive energy is too high.", "A label such as O1 counts that element's sites, in the structure's order.", "Our list of phases has no other structure of this formula, so none was compared.", "Few compounds of Pa have been made, so a missing competing phase is likelier than usual.", "Protactinium has no stable isotope, so this crystal is radioactive.", "Where empty 5f levels set the gap, that in r²SCAN can be far narrower than a hybrid functional's, and we haven't tested it against measurement.", "With spin–orbit coupling a gap in r²SCAN is usually too narrow, so it needn't be nearer the real one than the gap without."], "values": {"formation_energy_eV_per_atom": -2.934, "energy_above_hull_meV_per_atom": 52, "cohesive_energy_eV_per_atom": 6.35, "band_gap_eV": 2.76, "gap_is_direct": true, "least_direct_gap_eV": 2.76, "density_g_per_cm3": 7.03, "volume_Å3_per_atom": 16.04, "magnetic_order": "none", "formation_energy_with_spin_orbit_eV_per_atom": -2.926, "band_gap_with_spin_orbit_eV": 2.64, "least_direct_gap_with_spin_orbit_eV": 2.64, "dimensions_of_bonding": 3, "is_polar": false, "nearest_neighbours_Å": {"Si–O": 1.64, "Pa–O": 2.11, "Tl–O": 2.63}, "neighbours": {"Tl": "7 O at 2.63 to 3.08 Å", "Pa": "6 O (2 at 2.11, 2 at 2.22 and 2 at 2.23 Å) [PaO₆ octahedron, angles 81 to 99°]", "Si": "4 O (2 at 1.64 and 2 at 1.65 Å) [SiO₄ tetrahedron]", "O1": "2 Pa at 2.11 Å (146° apart) and 1 Tl at 2.63 Å", "O2": "1 Si at 1.65 Å, 1 Pa at 2.23 Å and 2 Tl at 2.87 and 3.08 Å", "O3": "1 Si at 1.64 Å, 1 Pa at 2.22 Å and 1 Tl at 2.78 Å"}, "shortest_distances_of_other_pairs_Å": {"Tl–Si": 3.42, "Pa–Si": 3.62, "Tl–Pa": 3.67}, "lowest_mixture_of_other_formulas": [{"formula": "Tl4Si5O12", "space_group": "C2/c", "share_of_atoms": 0.525, "formation_energy_eV_per_atom": -2.42, "structure_is_from": "the Materials Project"}, {"formula": "Pa2O5", "space_group": "R-3m", "share_of_atoms": 0.35, "formation_energy_eV_per_atom": -3.848, "structure_is_from": "our own calculations"}, {"formula": "TlPaO3", "space_group": "Pm-3m", "share_of_atoms": 0.125, "formation_energy_eV_per_atom": -2.948, "structure_is_from": "the Materials Project"}], "energy_above_that_mixture_meV_per_atom": 52}, "structure": {"cell": {"a": 7.346, "b": 9.674, "c": 8.064, "beta": 116.4}, "sites": [["Tl", "4e", 0, 0.3359, 0.25], ["Pa", "4a", 0, 0, 0], ["Si", "4e", 0, 0.6896, 0.25], ["O", "4e", 0, 0.0637, 0.25], ["O", "8f", 0.0736, 0.2099, 0.6258], ["O", "8f", 0.1889, 0.4112, 0.8821]], "relaxed_in": "r²SCAN", "before_relaxation": {"source": "a calculated one from the Alexandria database", "space_group": "C2/c", "cell": {"a": 7.45, "b": 9.728, "c": 8.15, "beta": 116.6}, "sites": [["Tl", "4e", 0, 0.3353, 0.25], ["Pa", "4a", 0, 0, 0], ["Si", "4e", 0, 0.6886, 0.25], ["O", "4e", 0, 0.061, 0.25], ["O", "8f", 0.0697, 0.2102, 0.6235], ["O", "8f", 0.1899, 0.4131, 0.8791]]}}, "notes_on_the_results": {"notes": ["Through its 7 O, Tl shares edges with 2 Tl, 4 Pa and 1 Si, and corners with 4 Si. Through its 6 O, Pa shares edges with 4 Tl, and corners with 2 Pa (Pa–O–Pa 146°) and 4 Si. Through its 4 O, Si shares an edge with 1 Tl, and corners with 4 Tl and 4 Pa.", "The formation energy is relative to hcp Tl, tetragonal Pa, diamond Si and O₂ molecules.", "No moments survive from a start with parallel spins.", "The band gap is direct, at Γ."]}, "run_times": {"relaxation_and_ground_state": ["The learned potential PET-MAD, first guess at the structure, which DFT may not use (16 atoms): 12 s on 4 vCPUs (AMD EPYC).", "r²SCAN single point, 2 runs (16 atoms): 26 s (45 k-points, spin-polarised) and 26 s (30 k-points) on 4 vCPUs (Intel Xeon).", "r²SCAN single point (16 atoms, 180 k-points): 14 s on 16 vCPUs (Intel Xeon).", "r²SCAN relaxation (16 atoms, 45 k-points, 6 steps): 10 s on 16 vCPUs (AMD EPYC).", "r²SCAN single point with band energies (16 atoms, 36 k-points, bands at 107 k-points): 11 s on 16 vCPUs (AMD EPYC).", "r²SCAN single point with band energies (16 atoms, 36 k-points, bands at 14 k-points): 12 s on 4 vCPUs (Intel Xeon).", "r²SCAN+SOC single point with band energies, 2 runs (16 atoms, 30 k-points): 12 s (bands at 12 k-points) and 21 s (with a search for the band edges over many further k-points) on 16 vCPUs.", "Together these used 23 vCPU-minutes."]}}